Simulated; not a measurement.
{"formula": "SrPd(SO4)2", "space_group": "R-3", "property": "effective masses", "method": {"name": "r²SCAN without spin–orbit coupling or phonons, as the bare bands' conductivity masses, averaged over each edge's carriers at 300 K", "program": "The DFT code and BoltzTraP2 26.3.1"}, "notes": ["A carrier's mass is the harmonic mean over directions.", "The distance to the next band is the least at one k-point, among the states within 0.1 eV of the edge.", "The masses are averaged over magnetic domains.", "The moments are held in their order, which a real crystal may have lost at 300 K. Another order, even of nearly the same energy, can halve or double a heavy mass.", "Values are capped at 50 mₑ. A heavier mass is only rough, and the interpolation's noise can make it far too light.", "The remaining notes are on the crystal's structure and ground state.", "r²SCAN can choose the wrong magnetic order, or give one to a crystal that really has none."], "caution": "Some of these results are doubtful; see the notes after them.", "structure": {"cell": {"a": 4.862, "c": 21.516}, "sites": [["Sr", "3a", 0, 0, 0], ["Pd", "3b", 0, 0, 0.5], ["S", "6c", 0, 0, 0.2504], ["O", "6c", 0, 0, 0.3193], ["O", "18f", 0.0142, 0.2971, 0.7707]], "relaxed_in": "r²SCAN", "starting_structure": "a calculated one from the Alexandria database"}, "values": {"electron_mass_mₑ": 22, "electron_masses_by_direction_mₑ": {"in the ab plane": 16, "along c": "over 50"}, "electron_density_of_states_mass_mₑ": 15, "effective_density_of_conduction_states_at_300_K_per_cm3": 1.5e+21, "distance_to_the_next_conduction_band_of_its_spin_eV": 0.01, "hole_mass_mₑ": 5.3, "hole_masses_by_direction_mₑ": {"in the ab plane": 3.8, "along c": 32}, "hole_density_of_states_mass_mₑ": 6.7, "effective_density_of_valence_states_at_300_K_per_cm3": 4.3e+20, "distance_to_the_next_valence_band_of_its_spin_eV": 0.09}, "ground_state": {"method": "r²SCAN", "program": "dft", "energy_above_hull_meV_per_atom": 39, "magnetic_order": "antiferromagnetic"}, "notes_on_the_results": {"notes": ["Electrons: 16.5 mₑ in the ab plane and 67 along c, with a harmonic mean of 22.0. Their density-of-states mass, with all bands and valleys, is 15.3 mₑ. At the edge's own wavevector, the next band of its spin lies 0.10 eV higher. Among the states within 0.1 eV of the edge, that vertical distance falls to about 0.01 eV.", "The gap of these bands, 1.95 eV, is well under HSE06's, 3.49, so their edges may be other states than the real ones, or have other shapes.", "The magnetic cell is twice as large as the crystal's primitive cell. That folds the bands, so the next band can be the same one, brought from another wavevector.", "The remaining notes are on the crystal's structure and ground state.", "Without a U, the gap in r²SCAN of a compound with moments on an open d shell can be several times too narrow."], "on_the_method": {"known_error": "We have no test on magnets or on bands as narrow as its electrons' and holes', whose masses depend strongly on the functional, and whose real carriers often hop as small polarons."}}, "run_times": {"this_property": ["r²SCAN single point with band energies, 4 runs (24 atoms, 128 k-points, spin-polarised): from 45 s (bands at 106 k-points) to 55 s (bands at 307 k-points) on 16 vCPUs (AMD EPYC), summing to 3.5 min.", "BoltzTraP2, band interpolation and Boltzmann transport (24 atoms, 10 bands, 373 irreducible k-points): 4 s on 4 vCPUs (AMD EPYC).", "Together these used 56 vCPU-minutes."]}}